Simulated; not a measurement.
{"formula": "KLiTlCl3", "space_group": "P2_1/m", "property": "spin–orbit splittings at the band edges", "method": {"name": "r²SCAN with spin–orbit coupling", "program": "dft", "known_error": "In our tests on 11 semiconductors with no atom heavier than tellurium, r²SCAN's split-off energies were typically 5% under the measured ones (in Carrier and Wei, arXiv:cond-mat/0403409), while its gaps are usually too narrow, and its spin splittings have had only one test against measurement (Sakano et al., arXiv:1205.3005)."}, "notes": ["The bands, and so the gap, were made self-consistent with spin–orbit coupling, with no atom moved.", "The crystal has an inversion, which with time reversal keeps every level twofold, so no band's spins are split.", "The ground state's gap with the coupling is from another run, whose band edges were sought in another way.", "Coordinates of k are in the reciprocal axes of the conventional cell.", "The remaining notes are on the crystal's structure and ground state.", "Without spin–orbit coupling, the gap in r²SCAN+rVV10 of a halide of Tl or Pb is typically about 10% too narrow.", "With spin–orbit coupling a gap in r²SCAN+rVV10 is usually too narrow, so it needn't be nearer the real one than the gap without."], "structure": {"cell": {"a": 9.148, "b": 4.072, "c": 9.384, "beta": 92.26}, "sites": [["K", "2e", 0.1796, 0.25, 0.1402], ["Li", "2e", 0.5875, 0.25, 0.0955], ["Tl", "2e", 0.1983, 0.25, 0.6143], ["Cl", "2e", 0.5302, 0.25, 0.8444], ["Cl", "2e", 0.8381, 0.25, 0.118], ["Cl", "2e", 0.8806, 0.25, 0.6251]], "relaxed_in": "r²SCAN+rVV10", "starting_structure": "a calculated one from the Alexandria database"}, "values": {"r²SCAN_gap_without_the_coupling_eV": 4.26, "r²SCAN_gap_with_the_coupling_eV": 4.02, "valence_top_at": "near k = (0, 0.15, 0)", "conduction_bottom_at": "near k = (0.5, 0.48, 0)", "valence_spin_splitting_meV": 0, "valence_spin_splitting_coefficient_α_eV_Å": 0, "conduction_spin_splitting_meV": 0, "conduction_spin_splitting_coefficient_α_eV_Å": 0}, "ground_state": {"method": "r²SCAN+rVV10", "program": "dft", "energy_above_hull_meV_per_atom": 47, "magnetic_order": "none"}, "notes_on_the_results": {"notes": ["Without the coupling, neither edge is a threefold level that lies clear of the other bands, so no split-off energy is given."]}, "run_times": {"this_property": ["r²SCAN single point, 2 runs (12 atoms): 9 s (36 k-points) and 11 s (108 k-points) on 4 vCPUs (Intel Xeon).", "r²SCAN single point with band energies, 2 runs (12 atoms, 36 k-points): 9 s (bands at 72 k-points) and 10 s (bands at 86 k-points) on 16 vCPUs (Intel Xeon).", "r²SCAN single point with band energies (12 atoms, 36 k-points, bands at 15 k-points): 8 s on 4 vCPUs (Intel Xeon).", "r²SCAN+SOC single point with band energies (12 atoms, 36 k-points, with a search for the band edges over many further k-points): 14 s on 16 vCPUs (Intel Xeon).", "Together these used 11 vCPU-minutes."]}}